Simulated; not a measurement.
{"formula": "BaMg2PtSi", "space_group": "I4mm", "property": "orbital make-up of the electronic states", "method": {"name": "r²SCAN, with Löwdin's projections of the states", "program": "our DFT code", "known_error": "In our tests on 61 crystals, our DFT code and VASP agreed within 0.05 eV on a centre and 1 point on a share nine times in ten, but another choice of orbitals often changes a share by 10 to 60% of itself, and typically moves a centre by 0.1 eV, or by 0.3 for an early metal's d and 0.7 for a metal's p."}, "notes": ["Our DFT code projects the states on free atoms' orbitals, made orthogonal by Löwdin's method, and our own script averages over energy, so counts and shares are approximate.", "A shell's centre is the mean energy of the middle 80% of its filled states, over all its element's atoms, and its marks are the means around their 10% and 90% points. Its count includes its share of the bonds, so a formally empty shell has one too.", "Energies are from the Fermi level, and states are counted down to −12 eV, or −17 for Ba 5p and Si 3p. A shell may have gaps between its marks, so its centre is a mean and needn't be a level. Weight in a distant band can pull a mark far out, and the centre too.", "Densities of states are of both spins, and are converged to about 5%, except beside narrow peaks and in dips. Those at the Fermi level are averaged over about 0.1 eV, so beside a steep edge they take in its tail.", "The rest of the states lies in shells that aren't named, such as most elements' outer s, or in no orbital, as between the atoms. Most metals' empty p shells aren't projected on, so their neighbours' counts and shares take in part of that weight.", "The empty d shell of Ba is projected on for the shares, and not for the counts.", "The d shell of Ba is wide enough to take in part of the neighbours' states, so its weight at the Fermi level can be too high.", "These states are calculated without spin–orbit coupling, which would split Ba 5p and Pt 5d."], "structure": {"cell": {"a": 4.573, "c": 11.212}, "sites": [["Ba", "2a", 0, 0, 0], ["Mg", "4b", 0, 0.5, 0.2472], ["Pt", "2a", 0, 0, 0.3885], ["Si", "2a", 0, 0, 0.6056]], "relaxed_in": "r²SCAN", "starting_structure": "a calculated one from the Open Quantum Materials Database"}, "values": {"filled_shells": {"Ba 5p": {"electrons_per_atom": 6.0, "centre_eV": -13.48, "lower_mark_eV": -13.6, "upper_mark_eV": -12.9}, "Pt 5d": {"electrons_per_atom": 9.4, "centre_eV": -3.04, "lower_mark_eV": -3.7, "upper_mark_eV": -2.0}, "Si 3p": {"electrons_per_atom": 4.0, "centre_eV": -1.99, "lower_mark_eV": -4.4, "upper_mark_eV": -0.5}}, "states_at_the_fermi_level_per_eV_per_atom": 0.4, "mean_states_per_eV_per_atom_in_ranges_from_the_fermi_level": {"−1.5 to 0 eV": 0.49, "−0.3 to 0 eV": 0.36, "0 to 0.3 eV": 0.39, "0 to 1.5 eV": 0.41}, "shares_at_the_fermi_level_percent": {"Ba 5d": 28, "Si 3p": 27, "Pt 5d": 7, "the rest": 38}, "states_at_the_fermi_level_per_eV_per_atom_of_its_element": {"Ba 5d": 0.56, "Pt 5d": 0.14, "Si 3p": 0.53}}, "ground_state": {"method": "r²SCAN", "program": "our DFT code", "energy_above_hull_meV_per_atom": 92, "magnetic_order": "none"}, "notes_on_the_results": {"notes": ["Within 1.5 eV of the Fermi level the density of states, per eV and atom and averaged over about 0.1 eV, is highest (0.89) at −0.75 eV. It stays above half of that from −1.03 to −0.48 eV. Within 1.5 eV of the Fermi level it is lowest (0.31) at −0.30 eV."]}, "run_times": {"this_property": ["Our DFT code, r²SCAN single point with density of states, 2 runs (5 atoms, 9×9×9 k-mesh, 16×16×16 k-mesh for the density of states): 15 to 20 s each on 16 vCPUs (AMD EPYC).", "Of these, the runs added for the analysis of the shells (methods run: r²SCAN) used 5.3 vCPU-minutes.", "Of these, the runs added for the analysis of the Fermi level (methods run: r²SCAN) used 4.0 vCPU-minutes.", "A calculation may also rest on runs that weren't added for it."]}}